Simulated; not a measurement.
{"subject": "A step of wet etching: the Si–O bond of SiH–O at a corner of the cage Si₄O₆, whose other corners bear H, attacked in water by HF, with 3 further water molecules", "context": "The cluster is a free molecule that stands for one site of hydrogen silsesquioxane, with no lattice to hold it. The etchant is met in dilute HF. Clusters and etchants are crossed systematically, so this needn't be a workable etch, and one step's rate isn't a film's etch rate.", "cluster_smiles": "O1[SiH]2O[SiH]3O[SiH]1O[SiH:1](O2)[O:2]3", "etchant_smiles": "[FH:3]", "numbered_atoms": "1 is the centre, 2 leaves it, and 3 or an atom like it attacks. Protons on N, O, S and halogens are free to move, so the names are of the starting forms.", "total_charge": 0, "method": {"search": "A learned potential (OrbMol-v2), with a correction for the solvent that we fitted to DFT, searched at random for the complexes, intermediates and saddles, with protons passing directly or by way of the other molecules. It kept only paths on which the named etchant breaks the named bond, though a water may bind the centre too, and which leave the cluster's other bonds whole. So an attack by another of the molecules, on another bond or on a capping group may be faster. Most of that search ran on a quicker network that we taught to copy the potential, which then refined the lowest. All structures are closed shells, so no path by way of radicals, or of the solid's own electrons and holes, was searched.", "structures_and_vibrations": "B3LYP-D4 in PySCF, in a C-PCM continuum of water with SMD's radii (but at least 2 Å for metals), then converged the lowest candidates, followed each saddle downhill to both its ends by relaxations in short steps, and gave the vibrations, by differences of its forces. Its basis is def2-SVP on H to F, and def2-TZVP on heavier atoms without the main groups' f functions, with diffuse functions on N, chalcogens and halogens. Every structure, vibration and energy here is from DFT or beyond. ", "energies": "Final energies are single points by PySCF, in the def2-TZVPD basis with density fitting, in SMD's continuum of water at 25 °C, with SMD18's radii for Br and I and at least 2 Å for each metal. Elements past Kr have def2's scalar-relativistic core potentials, and there is no other relativity, no spin–orbit coupling and no counterpoise correction. The second continuum is C-PCM, with 1.2 times the van der Waals radii (1.32 Å for H, and at least 2.4 Å for metals) and no surface tensions. The values in a vacuum are on the same structures. There most ions with two or more negative charges don't bind their last electrons, which only the basis holds in. CCSD(T) is a composite estimate of its basis limit in a vacuum, with ωB97M-V's solvation energy added: Hartree–Fock in quadruple zeta, MP2's correlation extrapolated from triple and quadruple zeta (both by PySCF), and Psi4's DLPNO-CCSD(T) less its local MP2 in triple zeta, with its normal cut-offs, but for a tight one on pairs and looser ones on triples. The bases are jun-cc-pV(n+d)Z for H, B to F and Al to Cl, cc-pwCVnZ for the d block, and aug-cc-pwCVnZ less its highest diffuse shell for the heavier p block, with core potentials from Cu on. The d block's outer cores and the heavier p block's d shells are correlated, and other cores are frozen. On 14 small reactions of ours, the local approximation was 0.014 eV (0.6% of their mean size) from canonical CCSD(T) on average, and at most 0.04 eV (3%), and bound every complex a little too weakly.", "charges_and_bond_orders": "Charges, Wiberg's bond orders (both in intrinsic atomic orbitals) and frontier levels are ωB97M-V's in SMD. Atoms are numbered by their lines in that point's own structure, and angles are in degrees.", "free_energies": "A free energy adds to each method's energy the zero-point and thermal terms of a rigid rotor and harmonic oscillator, with Grimme's free-rotor entropy for soft modes, at 1 mol/L. Each state is the lowest arrangement that was found for it, with no symmetry number or entropy of conformers, so values are for one bond. Changes of conformer and of hydrogen bonds, the moves of protons away from an intermediate's centre or within the reactants' and products' complexes, and a metal's uptake of water are all taken to be fast.", "barriers_and_rates": "The barrier is the largest rise in free energy along the path, from the separate reactants, their complex, or any intermediate that is reached before that rise's top. B3LYP-D4, with estimated thermal terms, judges which minima off the path are so reached. But where such a minimum seemed deep enough to raise the barrier, and its way in lay within about 30 kJ/mol of that top, ωB97M-V at 25 °C settles it for all methods. Every method's barrier is along the path that is lowest by ωB97M-V, which needn't be its own lowest. Rates are Eyring's, with no tunnelling or recrossing. The continuum is that of pure water at 25 °C at every temperature, which is a rough stand-in for a hot or concentrated bath, and its own entropy is counted in the energy. Bringing molecules together costs a gas's entropy here, so a barrier from the separate reactants probably grows too fast with temperature, by roughly 15 kJ/mol in 100 K, and these rates give no reliable activation energy."}, "known_errors": "These calculations missed their check against measurements, in every method. On 31 measured rates of molecules in water, ωB97M-V's barriers are 13 kJ/mol (17%) off on average, which is over a hundredfold in rate. It orders 49 of 53 clearly different pairs of molecules' rates rightly, but its differences are about as far off as the measured ones are large. Against 19 etch rates of Si, Ge and their compounds, each taken as one site's barrier, it's 27 kJ/mol (30%) off, and orders only 16 of 21 clear pairs rightly, so it doesn't predict selectivities. Its 22 activation energies are 30 kJ/mol (51%) too low on average. No molecule tested an oxidation, fluoride's attack on Si, or any bond of Si or Ge but Si–O, and nothing tested HfO₂, ZrO₂, a low-k film or any III–V compound but AlN. For Si–O bonds, ωB97M-V's barriers are 13 kJ/mol (19%) too high on average for four methylsiloxanes with H₃O⁺ and OH⁻, but 30 (30%) too low against six etch rates of silica. In our own tests, three new searches in place of the one, with an earlier and less thorough way of following them up, moved 102 barriers by 4 kJ/mol (6%) on average, 13 of them by over 10, and by at most 26. Converging and vibrating the structures again in a triple-zeta basis on every atom moved 21 smaller cases' barriers by 1.2 kJ/mol (1.4%) on average, and by at most 4. The forces leave out the grid's response. Adding it, on a finer grid, moved 34 structures' free energies by 0.3 kJ/mol on average (0.4% of a typical barrier), and by at most 3.", "separate_reactants": {"about": "The zero of every level is the cluster alone at 1 mol/L, and the etchant together with its waters at 1 mol/L, each in the continuum.", "cluster": {"centre": "Si8", "centre's_charge": 1.65, "centre's_neighbours": [{"atoms": "Si8–O10", "group": "O(Si), which leaves", "length_ang": 1.66, "bond_order": 0.71, "charge": -1.01, "hydrogen_bonds_accepted": 0}, {"atoms": "Si8–O7", "group": "O(Si)", "length_ang": 1.66, "bond_order": 0.71, "charge": -1.01, "hydrogen_bonds_accepted": 0, "angle_from_the_leaving_atom": 105}, {"atoms": "Si8–O9", "group": "O(Si)", "length_ang": 1.66, "bond_order": 0.71, "charge": -1.01, "hydrogen_bonds_accepted": 0, "angle_from_the_leaving_atom": 105}, {"atoms": "Si8–H14", "group": "H", "length_ang": 1.455, "bond_order": 0.89, "charge": -0.14, "angle_from_the_leaving_atom": 114}], "highest_filled_eV": -12.012, "lowest_empty_eV": 0.923}, "etchant_with_its_waters": {"molecules": "HF + 3 H₂O", "highest_filled_eV": -11.694}}, "mechanism": "associative: the centre takes a new group, and the bond breaks afterwards", "lowest_path_found": [{"point": "the reactants' complex", "molecules": "Si₄H₄O₆ + HF + 3 H₂O", "free_energy_at_25_C_kJ_per_mol": {"ωB97M-V": 33.1, "PBE0-D3(BJ)": 30.1, "r²SCAN-D4": 30.9, "LC-ωPBE-D3(BJ)": 32.8, "ωB97M-V in C-PCM": 36.3}, "energy_without_thermal_terms_by_ωB97M-V_kJ_per_mol": -18.9, "centre": "Si8", "centre's_charge": 1.64, "centre's_neighbours": [{"atoms": "Si8–O10", "group": "O(Si), which leaves", "length_ang": 1.664, "bond_order": 0.7, "charge": -1.0, "hydrogen_bonds_accepted": 1}, {"atoms": "Si8–O7", "group": "O(Si)", "length_ang": 1.654, "bond_order": 0.73, "charge": -1.0, "hydrogen_bonds_accepted": 0, "angle_from_the_leaving_atom": 105}, {"atoms": "Si8–O9", "group": "O(Si)", "length_ang": 1.666, "bond_order": 0.7, "charge": -1.0, "hydrogen_bonds_accepted": 1, "angle_from_the_leaving_atom": 104}, {"atoms": "Si8–H18", "group": "H", "length_ang": 1.454, "bond_order": 0.9, "charge": -0.13, "angle_from_the_leaving_atom": 114}]}, {"point": "saddle 1", "what": "Between the two ends of its descents, Si8–F11 forms and H19 moves from F11 to O13.", "unstable_mode_per_cm": "179i", "that_mode_mostly_changes": ["Si8–F11", "O13–H19", "F11–H19"], "free_energy_at_25_C_kJ_per_mol": {"ωB97M-V": 38.7, "PBE0-D3(BJ)": 39.1, "r²SCAN-D4": 35.1, "LC-ωPBE-D3(BJ)": 39.9, "ωB97M-V in C-PCM": 42.9}, "energy_without_thermal_terms_by_ωB97M-V_kJ_per_mol": -13.4, "centre": "Si8", "centre's_charge": 1.62, "centre's_neighbours": [{"atoms": "Si8–O10", "group": "O(Si), which leaves", "length_ang": 1.676, "bond_order": 0.68, "charge": -1.0, "hydrogen_bonds_accepted": 1}, {"atoms": "Si8–O7", "group": "O(Si)", "length_ang": 1.699, "bond_order": 0.65, "charge": -1.02, "hydrogen_bonds_accepted": 0, "angle_from_the_leaving_atom": 100}, {"atoms": "Si8–O9", "group": "O(Si)", "length_ang": 1.668, "bond_order": 0.69, "charge": -1.01, "hydrogen_bonds_accepted": 0, "angle_from_the_leaving_atom": 106}, {"atoms": "Si8–F11", "group": "FH", "length_ang": 2.34, "bond_order": 0.16, "charge": -0.59, "hydrogen_bonds_accepted": 0, "angle_from_the_leaving_atom": 83}, {"atoms": "Si8–H18", "group": "H", "length_ang": 1.45, "bond_order": 0.89, "charge": -0.14, "angle_from_the_leaving_atom": 121}], "other_changing_bonds": [{"atoms": "F11–H19", "length_ang": 1.129, "bond_order": 0.42}, {"atoms": "O13–H19", "length_ang": 1.221, "bond_order": 0.41}]}, {"point": "intermediate 1", "what": "an adduct", "molecules": "Si₄H₄O₆F⁻ + H₃O⁺ + 2 H₂O", "free_energy_at_25_C_kJ_per_mol": {"ωB97M-V": 24.8, "PBE0-D3(BJ)": 24.9, "r²SCAN-D4": 19.0, "LC-ωPBE-D3(BJ)": 26.5, "ωB97M-V in C-PCM": 38.1}, "energy_without_thermal_terms_by_ωB97M-V_kJ_per_mol": -39.9, "centre": "Si8", "centre's_charge": 1.63, "centre's_neighbours": [{"atoms": "Si8–O10", "group": "O(Si), which leaves", "length_ang": 1.714, "bond_order": 0.62, "charge": -1.0, "hydrogen_bonds_accepted": 1}, {"atoms": "Si8–O7", "group": "O(Si)", "length_ang": 1.793, "bond_order": 0.54, "charge": -1.04, "hydrogen_bonds_accepted": 0, "angle_from_the_leaving_atom": 93}, {"atoms": "Si8–O9", "group": "O(Si)", "length_ang": 1.701, "bond_order": 0.65, "charge": -1.02, "hydrogen_bonds_accepted": 0, "angle_from_the_leaving_atom": 107}, {"atoms": "Si8–F11", "group": "F", "length_ang": 1.774, "bond_order": 0.43, "charge": -0.61, "hydrogen_bonds_accepted": 1, "angle_from_the_leaving_atom": 90}, {"atoms": "Si8–H18", "group": "H", "length_ang": 1.47, "bond_order": 0.86, "charge": -0.2, "angle_from_the_leaving_atom": 126}]}, {"point": "saddle 2", "what": "Between the two ends of its descents, Si8–O10 breaks, H23 moves from O13 to O14 and H25 moves from O14 to O10.", "unstable_mode_per_cm": "460i", "that_mode_mostly_changes": ["O14–H23", "O13–H23"], "free_energy_at_25_C_kJ_per_mol": {"ωB97M-V": 18.6, "PBE0-D3(BJ)": 14.0, "r²SCAN-D4": 8.1, "LC-ωPBE-D3(BJ)": 16.0, "ωB97M-V in C-PCM": 28.6}, "energy_without_thermal_terms_by_ωB97M-V_kJ_per_mol": -32.4, "note": "By ωB97M-V, with the thermal terms, it lies under a neighbouring minimum, and so is no barrier from that side.", "centre": "Si8", "centre's_charge": 1.65, "centre's_neighbours": [{"atoms": "Si8–O10", "group": "O(Si), which leaves", "length_ang": 1.896, "bond_order": 0.44, "charge": -1.01, "hydrogen_bonds_accepted": 1}, {"atoms": "Si8–O7", "group": "O(Si)", "length_ang": 1.711, "bond_order": 0.62, "charge": -1.0, "hydrogen_bonds_accepted": 1, "angle_from_the_leaving_atom": 90}, {"atoms": "Si8–O9", "group": "O(Si)", "length_ang": 1.69, "bond_order": 0.66, "charge": -1.01, "hydrogen_bonds_accepted": 0, "angle_from_the_leaving_atom": 91}, {"atoms": "Si8–F11", "group": "F", "length_ang": 1.699, "bond_order": 0.51, "charge": -0.65, "hydrogen_bonds_accepted": 0, "angle_from_the_leaving_atom": 174}, {"atoms": "Si8–H18", "group": "H", "length_ang": 1.47, "bond_order": 0.85, "charge": -0.2, "angle_from_the_leaving_atom": 85}], "other_changing_bonds": [{"atoms": "O10–H25", "length_ang": 1.564, "bond_order": 0.16}, {"atoms": "O13–H23", "length_ang": 1.187, "bond_order": 0.44}, {"atoms": "O14–H23", "length_ang": 1.229, "bond_order": 0.4}]}, {"point": "the products' complex", "molecules": "Si₄H₅O₆F + 3 H₂O", "free_energy_at_25_C_kJ_per_mol": {"ωB97M-V": -52.1, "PBE0-D3(BJ)": -54.6, "r²SCAN-D4": -58.5, "LC-ωPBE-D3(BJ)": -48.3, "ωB97M-V in C-PCM": -51.3}, "energy_without_thermal_terms_by_ωB97M-V_kJ_per_mol": -99.9, "centre": "Si8", "centre's_charge": 1.75, "centre's_neighbours": [{"atoms": "Si8–O10", "group": "OH(Si), which leaves", "length_ang": 4.778, "bond_order": 0, "charge": -0.93, "hydrogen_bonds_accepted": 0}, {"atoms": "Si8–O7", "group": "O(Si)", "length_ang": 1.636, "bond_order": 0.73, "charge": -1.01, "hydrogen_bonds_accepted": 0}, {"atoms": "Si8–O9", "group": "O(Si)", "length_ang": 1.636, "bond_order": 0.74, "charge": -1.01, "hydrogen_bonds_accepted": 0}, {"atoms": "Si8–F11", "group": "F", "length_ang": 1.61, "bond_order": 0.63, "charge": -0.57, "hydrogen_bonds_accepted": 1}, {"atoms": "Si8–H18", "group": "H", "length_ang": 1.458, "bond_order": 0.87, "charge": -0.17}], "imaginary_modes_counted_as_real_per_cm": ["30i"]}], "barrier": {"at_25_C_kJ_per_mol": {"ωB97M-V": 38.7, "PBE0-D3(BJ)": 39.1, "r²SCAN-D4": 35.1, "LC-ωPBE-D3(BJ)": 39.9, "ωB97M-V in C-PCM": 42.9}, "range_over_the_methods_kJ_per_mol": 7.8, "that_range_as_percent_of_ωB97M-V's_barrier": 20, "by_ωB97M-V_it_runs": "from the separate reactants to saddle 1", "its_parts_by_ωB97M-V_kJ_per_mol": {"energy_in_a_vacuum": -10.2, "the_continuum": -3.2, "zero_point_energy": 1.5, "thermal_enthalpy": 1.2, "minus_T_times_entropy": 49.5}, "the_same_rise_by_the_structures'_B3LYP-D4_kJ_per_mol": 31.0}, "rates": [{"celsius": 25, "barrier_by_ωB97M-V_kJ_per_mol": 38.7, "log10_of_the_rate_per_second_with_1_mol_per_L_of_etchant": {"ωB97M-V": 6.0, "PBE0-D3(BJ)": 5.9, "r²SCAN-D4": 6.6, "LC-ωPBE-D3(BJ)": 5.8, "ωB97M-V in C-PCM": 5.3}, "log10_of_the_dilute_rate_constant_from_the_separate_reactants_by_ωB97M-V_L_per_mol_s": 6.0}, {"celsius": 80, "barrier_by_ωB97M-V_kJ_per_mol": 48.5, "log10_of_the_rate_per_second_with_1_mol_per_L_of_etchant": {"ωB97M-V": 5.7, "PBE0-D3(BJ)": 5.6, "r²SCAN-D4": 6.2, "LC-ωPBE-D3(BJ)": 5.5, "ωB97M-V in C-PCM": 5.1}}], "net_reaction": {"about": "That bond's reaction with the neutral reagent, between separate molecules in the continuum with no explicit water, each at 1 mol/L but for water, which is pure. Against eight measured equilibria, ωB97M-V's net reactions are 28 kJ/mol (109%) too favourable for the four in which HF replaces a borate's OH, and 6 (47%) off on average for the rest. Against the NBS tables (Wagman et al., J. Phys. Chem. Ref. Data 11, Suppl. 2, 1982), ωB97M-V in SMD hydrates a lone HF 14 kJ/mol (43%) too weakly, and a water 4 kJ/mol (16%) too strongly, which by itself makes the side with HF too high.", "smiles": "F + O1[SiH]2O[SiH]3O[SiH]1O[SiH](O2)O3 >> O[SiH]1O[SiH]2O[SiH](F)O[SiH](O1)O2", "free_energy_at_25_C_kJ_per_mol": {"ωB97M-V": -80.1, "PBE0-D3(BJ)": -82.6, "r²SCAN-D4": -89.8, "LC-ωPBE-D3(BJ)": -77.7, "CCSD(T)": -83.3, "ωB97M-V in C-PCM": -78.9}, "energy_without_thermal_terms_by_ωB97M-V_kJ_per_mol": -110.4}, "starts_in_the_search": 9391, "series": ["SiR with three bridges to the cage Si₄O₆, in which what changes is the group R on the centre", "SiH–O at a corner of the cage Si₄O₆, whose other corners bear H with each etchant"], "structures_ang": {"the separate cluster": ["O 0.835 1.598 -0.453", "Si 1.429 0.643 0.768", "O 1.654 -0.845 0.067", "Si 0.364 -1.559 -0.695", "O -0.148 -0.433 -1.802", "Si -0.524 1.090 -1.259", "O -1.654 0.845 -0.068", "Si -1.269 -0.173 1.185", "O 0.147 0.434 1.801", "O -0.835 -1.598 0.452", "H 2.621 1.178 1.409", "H 0.667 -2.859 -1.274", "H -0.961 1.999 -2.308", "H -2.328 -0.318 2.174"], "the reactants' complex": ["O -1.437 0.853 -2.939", "Si -0.094 1.098 -2.000", "O 0.655 -0.379 -1.935", "Si -0.219 -1.690 -1.422", "O -1.553 -1.720 -2.407", "Si -2.492 -0.356 -2.514", "O -2.904 -0.012 -0.942", "Si -1.697 0.162 0.175", "O -0.691 1.328 -0.461", "O -0.809 -1.242 0.070", "F 0.328 0.882 3.512", "O 1.061 -1.578 2.329", "O 1.263 2.008 1.585", "O 2.798 -0.057 0.802", "H 0.764 2.181 -2.457", "H 0.533 -2.935 -1.398", "H -3.631 -0.490 -3.408", "H -2.162 0.462 1.519", "H 0.704 1.391 2.706", "H 0.756 -0.824 2.873", "H 0.367 -1.676 1.653", "H 1.910 1.326 1.248", "H 0.572 2.047 0.897", "H 2.281 -0.702 1.345", "H 3.696 -0.078 1.167"], "saddle 1": ["O 1.679 2.505 -1.528", "Si 0.997 1.061 -1.964", "O 1.562 -0.033 -0.834", "Si 1.328 0.316 0.780", "O 1.977 1.822 0.988", "Si 1.388 3.042 0.020", "O -0.242 2.983 0.203", "Si -1.119 1.557 -0.084", "O -0.610 1.200 -1.631", "O -0.309 0.502 0.936", "F -2.486 -0.303 -0.467", "O 0.667 -2.734 -1.315", "O -1.623 -2.432 0.024", "O -1.127 -1.707 2.562", "H 1.288 0.663 -3.334", "H 1.883 -0.696 1.667", "H 1.991 4.337 0.302", "H -2.487 1.952 0.192", "H -2.060 -1.329 -0.265", "H 1.142 -1.887 -1.211", "H 1.270 -3.410 -0.969", "H -1.415 -2.344 0.994", "H -0.752 -2.575 -0.448", "H -1.908 -1.705 3.137", "H -1.035 -0.787 2.246"], "intermediate 1": ["O 1.666 2.461 -1.560", "Si 0.969 1.010 -1.945", "O 1.548 -0.056 -0.788", "Si 1.332 0.347 0.821", "O 1.991 1.853 0.975", "Si 1.332 3.022 -0.022", "O -0.272 2.907 0.164", "Si -1.247 1.421 -0.076", "O -0.630 1.139 -1.635", "O -0.294 0.499 1.011", "F -2.340 0.040 -0.282", "O 0.624 -2.701 -1.246", "O -1.606 -2.389 -0.043", "O -1.125 -1.798 2.402", "H 1.280 0.567 -3.298", "H 1.924 -0.638 1.717", "H 1.918 4.337 0.219", "H -2.454 2.183 0.276", "H -1.913 -1.460 -0.277", "H 1.104 -1.855 -1.123", "H 1.191 -3.385 -0.856", "H -1.422 -2.312 0.963", "H -0.701 -2.545 -0.519", "H -1.910 -1.782 2.973", "H -0.961 -0.864 2.147"], "saddle 2": ["O -3.024 1.283 0.180", "Si -2.073 2.639 0.002", "O -1.429 2.502 -1.520", "Si -0.558 1.110 -1.802", "O -1.663 -0.121 -1.578", "Si -2.329 -0.205 -0.065", "O -1.071 -0.291 0.995", "Si 0.017 1.003 1.260", "O -0.838 2.446 1.057", "O 0.501 0.984 -0.574", "F -0.251 0.973 2.937", "O 0.234 -2.744 1.109", "O 2.418 -2.502 -0.268", "O 2.757 -0.211 -0.953", "H -2.822 3.876 0.188", "H 0.019 1.085 -3.143", "H -3.274 -1.306 0.078", "H 1.461 0.865 1.503", "H 2.315 -3.057 -1.060", "H -0.259 -1.893 1.131", "H 0.403 -2.970 2.038", "H 1.560 -2.595 0.275", "H 2.583 -1.375 -0.599", "H 3.433 0.204 -0.391", "H 1.890 0.300 -0.800"]}, "run_times": ["search by a learned potential (OrbMol-v2) plus a model of solvation (25 atoms): 1,002 s on 32 vCPUs (AMD EPYC).", "convergence of saddles, with the descents to their ends, by B3LYP-D4 in C-PCM water, in PySCF, 2 runs (25 atoms): 708 to 1,001 s each on 16 vCPUs (Intel Xeon).", "relaxation of the lowest candidates by B3LYP-D4 in C-PCM water, in PySCF, 4 runs (25 atoms): 51 to 512 s each on 16 vCPUs (AMD EPYC, Intel Xeon).", "vibrations by B3LYP-D4 in C-PCM water, in PySCF, 5 runs (25 atoms): 475 to 724 s each on 32 vCPUs (AMD EPYC, Intel Xeon).", "search by a learned potential (OrbMol-v2) plus a model of solvation, 3 runs (11 to 16 atoms): 17 to 238 s each on 16 vCPUs (AMD EPYC).", "relaxation of the lowest candidates by B3LYP-D4 in C-PCM water, in PySCF, 2 runs (14 to 16 atoms): 33 to 161 s each on 8 vCPUs (AMD EPYC).", "vibrations by B3LYP-D4 in C-PCM water, in PySCF, 2 runs (14 to 16 atoms): 195 to 314 s each on 16 vCPUs (AMD EPYC, Intel Xeon).", "relaxation of the lowest candidates by B3LYP-D4 in C-PCM water, in PySCF, 2 runs (2 to 11 atoms): 12 to 117 s each on 4 vCPUs (AMD EPYC).", "vibrations by B3LYP-D4 in C-PCM water, in PySCF, 2 runs (2 to 11 atoms): 7 to 113 s each on 4 vCPUs (AMD EPYC).", "search by a learned potential (OrbMol-v2) plus a model of solvation (2 atoms): 11 s on 4 vCPUs (AMD EPYC).", "def2-TZVPD single points in PySCF, in four functionals in SMD water, and in ωB97M-V also in C-PCM and a vacuum, 5 runs (25 atoms): 547 to 706 s each on 8 vCPUs (AMD EPYC).", "def2-TZVPD single points in PySCF, in four functionals in SMD water, and in ωB97M-V also in C-PCM and a vacuum, 4 runs (2 to 16 atoms): 11 to 359 s each on 4 vCPUs (AMD EPYC)."]}